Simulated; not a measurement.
{"formula": "CaMnSb2", "space_group": "P4/nmm", "property": "Mössbauer parameters", "of": {"nucleus": "121Sb"}, "method": {"name": "r²SCAN+rVV10", "program": "dft", "known_error": "In our tests its isomer shifts missed 16 measured ones by 0.5 mm/s on average, and its quadrupole couplings missed 83 measured ones of various elements, three of them Sb's, by 10% in the median."}, "notes": ["The parameters are for atoms at rest. The coupling is eQVzz, for a tabulated quadrupole moment Q of −543 mb (Stone, IAEA, INDC(NDS)-0833, 2021). A site's number counts its element's sites in the structure's order.", "The hyperfine field rests on the calculated magnetic order, leaves out its orbital and dipolar parts, and isn't given as a value. At Sb in Pd₂MnSb it was 15% too large (Phys. Rev. C 13, OSTI 7362589).", "The isomer shift is against InSb, from the density at the nucleus by a straight line that is fitted to measured shifts. In our tests that line put InSb itself at +0.47 mm/s, and not at zero. How well it ranks similar crystals hasn't been tested.", "Spin–orbit coupling is left out, which can move the gradients at and beside Sb. In our tests it moved some heavy elements' by next to nothing, and Bi's in Bi₂Se₃ by over half.", "The gradients are those of the magnetic state, whose order, uneven filling of the orbitals or slight distortion can give a site a gradient or an asymmetry that the structure's symmetry forbids.", "The remaining notes are on the crystal's structure and ground state.", "r²SCAN+rVV10 can give a metal moments that are too large, or that the real one lacks, and can choose the wrong order."], "values": {"sites": {"Sb1": {"isomer_shift_mm_per_s": -1.17, "quadrupole_coupling_mm_per_s": 19.61, "Vzz_1e21_V_per_m2": -44.7, "asymmetry": 0, "Vzz_axis": "along c", "contact_hyperfine_field_T": null}, "Sb2": {"isomer_shift_mm_per_s": 1.17, "quadrupole_coupling_mm_per_s": 0.84, "Vzz_1e21_V_per_m2": -1.91, "asymmetry": 0, "Vzz_axis": "along c", "contact_hyperfine_field_T": null}}, "mean_isomer_shift_mm_per_s": 0.0}, "structure": {"origin_choice": 2, "cell": {"a": 4.317, "c": 10.989}, "sites": [["Ca", "2c", 0.25, 0.25, 0.2741], ["Mn", "2a", 0.75, 0.25, 0], ["Sb", "2b", 0.75, 0.25, 0.5], ["Sb", "2c", 0.25, 0.25, 0.8457]], "relaxed_in": "r²SCAN+rVV10", "starting_structure": "a calculated one from the Materials Project"}, "ground_state": {"method": "r²SCAN+rVV10", "program": "dft", "energy_above_hull_meV_per_atom": 0, "magnetic_order": "antiferromagnetic"}, "notes_on_the_results": {"notes": ["At Sb1 the calculation gives a contact hyperfine field of size 4.9 T.", "At Sb2 the calculation gives a contact hyperfine field of zero.", "By Löwdin's projections, Sb1's valence shell holds 1.68 s and 3.51 p electrons, of which the p orbital along the axis of Vzz holds 1.52 electrons, and the two across it 1.00 each on average; Sb2's valence shell holds 1.66 s and 4.25 p electrons, of which the p orbital along the axis of Vzz holds 1.43 electrons, and the two across it 1.41 each on average. These counts move charge from anions to cations, so they compare only between sites with like neighbours, and to about 0.03 electron. They can explain a change of tens of percent in a gradient, but no smaller one. In a few test crystals an s electron was worth about −19 mm/s of shift, and a p electron +1."]}, "run_times": {"this_property": ["r²SCAN+rVV10 single point with electric field gradients, 2 runs (8 atoms, spin-polarised): 31 s (968 k-points) and 85 s (1,960 k-points) on 16 vCPUs.", "r²SCAN+rVV10 single point (8 atoms, 432 k-points, spin-polarised): 20 s on 16 vCPUs (AMD EPYC).", "Together these used 36 vCPU-minutes."]}}